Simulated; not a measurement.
{"formula": "Fe3Rh4Zn", "space_group": "R-3m", "property": "orbital make-up of the electronic states", "method": {"name": "r²SCAN, with Löwdin's projections of the states", "program": "our DFT code", "known_error": "In our tests on 61 crystals, our DFT code and VASP agreed within 0.05 eV on a centre and 1 point on a share nine times in ten, but another choice of orbitals often changes a share by 10 to 60% of itself, and typically moves a centre by 0.1 eV, or by 0.3 for an early metal's d and 0.7 for a metal's p."}, "notes": ["Our DFT code projects the states on free atoms' orbitals, made orthogonal by Löwdin's method, and our own script averages over energy, so counts and shares are approximate.", "A shell's centre is the mean energy of the middle 80% of its filled states, over all its element's atoms, and its marks are the means around their 10% and 90% points. Its count includes its share of the bonds, so a formally empty shell has one too.", "In our tests against measurement (in arXiv:1505.05245 and arXiv:2007.11150), r²SCAN put the d states of Zn and Cd 1.6 to 3.2 eV too high.", "Energies are from the Fermi level, and states are counted down to −12 eV, or −17 for Zn 3d. A shell may have gaps between its marks, so its centre is a mean and needn't be a level. Weight in a distant band can pull a mark far out, and the centre too.", "Densities of states are of both spins, and are converged to about 5%, except beside narrow peaks and in dips. Those at the Fermi level are averaged over about 0.1 eV, so beside a steep edge they take in its tail.", "The rest of the states lies in shells that aren't named, such as most elements' outer s, or in no orbital, as between the atoms. Most metals' empty p shells aren't projected on, so their neighbours' counts and shares take in part of that weight.", "The remaining notes are on the crystal's structure and ground state.", "r²SCAN can give a metal moments that are too large, or that the real one lacks, and can choose the wrong order."], "caution": "The crystal's structure or ground state is in some doubt; see the notes after the results.", "values": {"filled_shells": {"Fe 3d": {"electrons_per_atom": 6.4, "centre_eV": -4.15, "lower_mark_eV": -5.9, "upper_mark_eV": -1.8}, "Rh 4d": {"electrons_per_atom": 8.5, "centre_eV": -3.12, "lower_mark_eV": -5.5, "upper_mark_eV": -1.4}, "Zn 3d": {"electrons_per_atom": 10.0, "centre_eV": -7.34, "lower_mark_eV": -7.5, "upper_mark_eV": -6.3}}, "states_at_the_fermi_level_per_eV_per_atom": 0.31, "mean_states_per_eV_per_atom_in_ranges_from_the_fermi_level": {"−1.5 to 0 eV": 0.57, "−0.3 to 0 eV": 0.13, "0 to 0.3 eV": 0.72, "0 to 1.5 eV": 1.1}, "shares_at_the_fermi_level_percent": {"Fe 3d": 64, "Rh 4d": 22, "the rest": 13}, "states_at_the_fermi_level_per_eV_per_atom_of_its_element": {"Fe 3d": 0.53, "Rh 4d": 0.14, "Zn 3d": 0.005}}, "structure": {"cell": {"a": 4.229, "c": 20.74}, "sites": [["Fe", "3a", 0, 0, 0], ["Fe", "6c", 0, 0, 0.2481], ["Rh", "6c", 0, 0, 0.123], ["Rh", "6c", 0, 0, 0.3729], ["Zn", "3b", 0, 0, 0.5]], "relaxed_in": "r²SCAN", "starting_structure": "a guess, made by putting other elements into another crystal's structure, and relaxing or resizing it with learned potentials"}, "ground_state": {"method": "r²SCAN", "program": "our DFT code", "energy_above_hull_meV_per_atom": 0, "magnetic_order": "ferromagnetic"}, "notes_on_the_results": {"notes": ["Within 1.5 eV of the Fermi level the density of states, per eV and atom and averaged over about 0.1 eV, is highest (1.45) at +0.70 eV. Within 1.5 eV of the Fermi level it is lowest (0.079) at −0.30 eV.", "The remaining notes are on the crystal's structure and ground state.", "The ground state leaves out spin–orbit coupling, which is strong on Rh, and can change or remove the moments, and with them the order and any gap."]}, "run_times": {"this_property": ["Our DFT code, r²SCAN single point with density of states (8 atoms, 10×10×10 k-mesh, 18×18×18 k-mesh for the density of states, spin-polarised): 76 s on 16 vCPUs (AMD EPYC)."]}}